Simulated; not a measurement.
{"material": "amorphous Si₂N₂O", "defect": "Pd in place of Si", "method": "These results are calculated by density functional theory, in the hybrid HSE06 unless a key names another functional. The film is modelled by 6 periodic cells, with no surface, which were chosen from 32 for a low energy, a wide gap and few dangling bonds. First the learned potential PET-MAD-S 1.6 quenched 1 from the melt at about 60 K/ps, with springs to keep hot anions from pairing; learned NEP potentials quenched 5 from the melt at about 4 K/ps and a chosen density, with springs against gas molecules, and the learned PET-MAD-S 1.6 annealed those. r²SCAN then aged each by keeping whichever of over 100 local disturbances lowered it, and r²SCAN+rVV10 relaxed it to zero stress. Plain r²SCAN then relaxed its atoms once more. Each site is a random Si atom of a cell. The film only relaxes about the defect, and isn't melted or annealed with it, so an impurity that was there during growth may be bonded otherwise. Our plane-wave PAW DFT code relaxed each charge at fixed volume and spin, first in r²SCAN (500 eV) from distorted starts and from the neighbouring charges' structures, and then in HSE06 (450 eV) from the best of those, at the k-point (¼, ¼, ¼), with Γ too for the band edges. Spin–orbit coupling and zero-point motion are left out. Charged cells have Kumagai and Oba's correction, and vertical levels that of Gake et al., both in our own code, with the film's dielectric constants from perturbation theory in r²SCAN, at Γ in one to three of its cells. A carrier that is trapped away from the defect gets a point charge of its own, even in a neutral cell. Where such a neutral has one pair and no spin, the defect's point charge is shifted by the dipole of the ions' moves. With a distant carrier the correction is rough, and can be off by more than the error stated below.", "known_error": "In our tests, mostly on vacancies, H and main-group guests in oxides and nitrides, a site's thermodynamic level in HSE06 moved by 0.05 eV in VASP at the same structures (root mean square), by 0.2 in a cell four times as large, and by 0.2 with 60% more starts, which moved a mean of six sites by 0.1. Most hardly moved, and a few by 1 eV or more. Those starts moved HSE06's vertical levels by 0.4 eV, and formation energies in both HSE06 and r²SCAN by 0.2, apart from two sites in Si₃N₄. Where we compared them, HSE06's gaps of such cells lay from about 1.5 eV under measured ones (SiO₂ and AlN) to about 1 over (Nb₂O₅), so whether a level near an edge is in a real film's gap isn't settled.", "check_against_measurements": "We found no measured level of an identified defect in an amorphous nitride. In HSE06, eleven vertical levels in amorphous oxides were 0.9 eV from measured absorption, photoemission and detrapping energies (root mean square), which misses our bar of 0.6, though an absorption also has the attraction that these leave out. The error in a change was 1.2 eV, against 2.1 for predicting none. HSE06's thermodynamic levels in two silicate glasses failed against redox potentials in melts: under 80% of pairs were in order, and changes were worse than predicting none. A melt compensates each charge and these cells don't, and the errors follow the defect's charge, by about 1 eV for each unit.", "definitions": "A level is the Fermi level at which two relaxed charges are equal in energy, whatever barrier lies between them. A vertical level keeps the atoms of its first charge, and has no attraction between electron and hole. Each method's edges are its own highest filled and lowest empty levels of the same cell with nothing added. They can be tail states, and they and the film's own traps can lie on the miscoordinated atoms that a fast quench leaves. U is the level at which a charge gains an electron less that at which it loses one. It is given only at sites where every carrier is on or beside the defect, and the spin on the Pd changes in both steps with no bond between anions made or broken, so its mean needn't be the difference of the mean levels. A carrier counts as spread if under about half of it lies in a sphere of 15 atoms' volume. So small a cell can't hold a shallow, hydrogen-like state. A state with no unpaired electron is spin-restricted. Each method has its own state of each charge, which is the lowest that it found before any correction, except that one with a spread carrier has to be 0.7 eV lower to count, and one with a carrier trapped elsewhere 0.5 eV. Charges that weren't tried can be lower, as the film itself can trap further carriers. A bond is any contact within 0.45 Å of the covalent radii's sum that no third atom bridges at over 80°. But two cations, or two anions, that have two N or O neighbours in common count as bonded only if they share a filled orbital near the gap. Formation energies have the Fermi level at the method's own valence edge, and exchange atoms with fcc Pd and Si. They leave out what the glass itself gained, where undoing the defect shows a gain. If the Pd held all the change, its formal valence would be the charge plus 4.", "charges_tried": ["+1", "0", "−1", "−2"], "charges_left_out_as_too_large_for_the_cell": ["−3", "−4"], "sites": 6, "levels": [{"charges": "+1/0", "above_valence_edge_in_hse06_ev": null, "below_conduction_edge_in_hse06_ev": null, "above_valence_edge_by_site_in_hse06_ev": [0.92, 0.59, -0.12, 0.22, 0.43, null], "above_valence_edge_where_all_carriers_are_on_or_beside_the_defect_in_hse06_ev": {"mean": 0.54, "standard_deviation": 0.29, "sites": 4}, "above_valence_edge_in_r2scan_ev": null, "notes_on_hse06": ["At 1 of the 6 sites the spin changes on the atoms beside the Pd, and hardly on the Pd itself.", "At 1 of the 6 sites it lies below the valence edge, so charge +1 is at best metastable.", "At 1 of the 6 sites a carrier lies mainly on the film's atoms beyond the defect's first neighbours at charge +1 and 0, in a trap that the film has anyway or that the defect made.", "At 1 of the 6 sites there is no value, as at charge +1 two holes may do better in the bond that they make in the cell with nothing added, which the search didn't settle."]}, {"charges": "0/−1", "above_valence_edge_in_hse06_ev": {"mean": 1.38, "standard_deviation": 0.44, "sites": 6}, "below_conduction_edge_in_hse06_ev": {"mean": 3.3, "standard_deviation": 0.41, "sites": 6}, "above_valence_edge_by_site_in_hse06_ev": [1.4, 2.04, 0.75, 1.61, 1.12, 1.38], "above_valence_edge_where_all_carriers_are_on_or_beside_the_defect_in_hse06_ev": {"mean": 1.54, "standard_deviation": 0.39, "sites": 4}, "above_valence_edge_in_r2scan_ev": {"mean": 0.66, "standard_deviation": 0.42, "sites": 6}, "notes_on_hse06": ["At 2 of the 6 sites the spin changes on the atoms beside the Pd, and hardly on the Pd itself.", "At 2 of the 6 sites a carrier lies mainly on the film's atoms beyond the defect's first neighbours at charge 0, in a trap that the film has anyway or that the defect made."]}, {"charges": "−1/−2", "above_valence_edge_in_hse06_ev": {"mean": 2.13, "standard_deviation": 0.45, "sites": 6}, "below_conduction_edge_in_hse06_ev": {"mean": 2.55, "standard_deviation": 0.3, "sites": 6}, "above_valence_edge_by_site_in_hse06_ev": [2.49, 2.59, 1.4, 2.08, 2.38, 1.87], "above_valence_edge_in_r2scan_ev": {"mean": 1.61, "standard_deviation": 0.55, "sites": 6}, "notes_on_hse06": ["At 2 of the 6 sites the spin changes on the atoms beside the Pd, and hardly on the Pd itself."]}], "vertical_levels": [{"from_charge": "+1", "to_charge": "0", "above_valence_edge_in_hse06_ev": {"mean": 1.54, "standard_deviation": 0.39, "sites": 4}, "below_conduction_edge_in_hse06_ev": {"mean": 3.27, "standard_deviation": 0.36, "sites": 4}, "above_valence_edge_by_site_in_hse06_ev": [1.87, 1.45, null, 1.03, 1.83, null], "notes_on_hse06": ["At 2 of the 6 sites there is no value, as a carrier lay away from the defect, the orbital nearest the gap wasn't the defect's, the changed state wasn't found on it, a calculation failed, or a relaxed state is in doubt. Any mean leaves such sites out."]}, {"from_charge": "0", "to_charge": "+1", "above_valence_edge_in_hse06_ev": {"mean": -0.16, "standard_deviation": 0.3, "sites": 3}, "below_conduction_edge_in_hse06_ev": {"mean": 5.01, "standard_deviation": 0.21, "sites": 3}, "above_valence_edge_by_site_in_hse06_ev": [0.15, -0.19, null, -0.45, null, null], "notes_on_hse06": ["At 2 of the 6 sites it lies within the valence band.", "At 3 of the 6 sites there is no value, as a carrier lay away from the defect, the orbital nearest the gap wasn't the defect's, the changed state wasn't found on it, a calculation failed, or a relaxed state is in doubt. Any mean leaves such sites out."]}, {"from_charge": "0", "to_charge": "−1", "above_valence_edge_in_hse06_ev": {"mean": 3.22, "standard_deviation": 0.8, "sites": 4}, "below_conduction_edge_in_hse06_ev": {"mean": 1.59, "standard_deviation": 0.7, "sites": 4}, "above_valence_edge_by_site_in_hse06_ev": [3.9, 3.38, null, 3.54, 2.07, null], "notes_on_hse06": ["At 2 of the 6 sites there is no value, as a carrier lay away from the defect, the orbital nearest the gap wasn't the defect's, the changed state wasn't found on it, or a calculation failed. Any mean leaves such sites out."]}, {"from_charge": "−1", "to_charge": "0", "above_valence_edge_in_hse06_ev": {"mean": 0.24, "standard_deviation": 0.17, "sites": 3}, "below_conduction_edge_in_hse06_ev": {"mean": 4.64, "standard_deviation": 0.11, "sites": 3}, "above_valence_edge_by_site_in_hse06_ev": [0.42, null, null, 0.09, 0.21, null], "notes_on_hse06": ["At 3 of the 6 sites there is no value, as a carrier lay away from the defect, the orbital nearest the gap wasn't the defect's, the changed state wasn't found on it, or a calculation failed. Any mean leaves such sites out."]}, {"from_charge": "−1", "to_charge": "−2", "above_valence_edge_in_hse06_ev": {"mean": 3.07, "standard_deviation": 0.34, "sites": 6}, "below_conduction_edge_in_hse06_ev": {"mean": 1.62, "standard_deviation": 0.3, "sites": 6}, "above_valence_edge_by_site_in_hse06_ev": [3.2, 3.55, 2.56, 3.04, 3.21, 2.85]}, {"from_charge": "−2", "to_charge": "−1", "above_valence_edge_in_hse06_ev": {"mean": 1.39, "standard_deviation": 0.41, "sites": 5}, "below_conduction_edge_in_hse06_ev": {"mean": 3.39, "standard_deviation": 0.33, "sites": 5}, "above_valence_edge_by_site_in_hse06_ev": [1.82, 1.53, null, 1.21, 1.62, 0.77], "notes_on_hse06": ["At 1 of the 6 sites there is no value, as a carrier lay away from the defect, the orbital nearest the gap wasn't the defect's, the changed state wasn't found on it, or a calculation failed. Any mean leaves such sites out."]}], "u_by_charge_in_hse06_ev": {"−1": {"mean": 1.26, "sites": 1}}, "states_in_hse06": [{"charge": "+1", "sites_by_where_its_carriers_lie": null, "sites_where_it_is_the_lowest_of_the_charges_tried_somewhere_in_the_gap": 4, "sites_where_the_lowest_charge_is_unknown_as_one_has_no_energy": 1, "sites_by_unpaired_electrons": null, "sites_by_element_with_most_spin": null, "sites_with_a_new_bond_between_anions": null, "the_guests_spin_and_bonds_are_of": null, "spin_on_the_added_Pd_where_the_state_has_unpaired_electrons": null, "bonds_of_the_added_Pd": null, "formation_energy_in_r2scan_ev": null}, {"charge": "0", "sites_by_where_its_carriers_lie": {"on or beside the defect": 4, "some trapped elsewhere in the film": 2}, "sites_where_it_is_the_lowest_of_the_charges_tried_somewhere_in_the_gap": 5, "sites_where_the_lowest_charge_is_unknown_as_one_has_no_energy": 1, "sites_by_unpaired_electrons": {"0": 4, "2": 2}, "sites_by_element_with_most_spin": {"N": 2}, "sites_with_a_new_bond_between_anions": {"N–N": 3}, "the_guests_spin_and_bonds_are_of": "the 4 of these sites with no carrier elsewhere", "bonds_of_the_added_Pd": {"N": {"mean_number": 3.0, "mean_length_angstrom": 2.05}, "O": {"mean_number": 0.5, "mean_length_angstrom": 1.96}, "Si": {"mean_number": 0.5, "mean_length_angstrom": 2.56}}, "formation_energy_in_r2scan_ev": {"mean": 6.75, "standard_deviation": 1.08, "sites": 6}}, {"charge": "−1", "sites_by_where_its_carriers_lie": {"on or beside the defect": 6}, "sites_where_it_is_the_lowest_of_the_charges_tried_somewhere_in_the_gap": 5, "sites_where_the_lowest_charge_is_unknown_as_one_has_no_energy": 1, "sites_by_unpaired_electrons": {"1": 6}, "sites_by_element_with_most_spin": {"Pd": 4, "N": 2}, "spin_on_the_added_Pd_where_the_state_has_unpaired_electrons": {"mean": 0.36, "standard_deviation": 0.21, "sites": 6}, "bonds_of_the_added_Pd": {"N": {"mean_number": 3.3, "mean_length_angstrom": 2.05}, "O": {"mean_number": 1.2, "mean_length_angstrom": 2.16}}, "formation_energy_in_r2scan_ev": {"mean": 7.41, "standard_deviation": 0.82, "sites": 6}}, {"charge": "−2", "sites_by_where_its_carriers_lie": {"on or beside the defect": 6}, "sites_where_it_is_the_lowest_of_the_charges_tried_somewhere_in_the_gap": 5, "sites_where_the_lowest_charge_is_unknown_as_one_has_no_energy": 1, "sites_by_unpaired_electrons": {"0": 6}, "bonds_of_the_added_Pd": {"N": {"mean_number": 3.3, "mean_length_angstrom": 2.06}, "O": {"mean_number": 1.0, "mean_length_angstrom": 2.2}, "Si": {"mean_number": 0.2, "mean_length_angstrom": 2.43}}, "formation_energy_in_r2scan_ev": {"mean": 9.02, "standard_deviation": 0.96, "sites": 6}}], "film": {"cells": 6, "atoms_in_a_cell": {"N": 44, "O": 22, "Si": 44}, "atoms_of_all_its_cells_by_number_of_bonds_in_r2scan": {"N": {"2": 3, "3": 257, "4": 4}, "O": {"2": 128, "3": 4}, "Si": {"4": 259, "5": 5}}, "density_in_r2scan_rvv10_g_per_cm3": 2.84, "static_dielectric_constant_in_r2scan": 6.31, "electronic_dielectric_constant_in_r2scan": 3.33, "gap_in_hse06_ev": 4.68, "gap_in_r2scan_ev": 3.73, "cells_found_to_trap_one_hole_stably_with_nothing_added_in_hse06": "6 of 6", "level_of_that_hole_above_valence_edge_in_hse06_ev": {"mean": 0.44, "standard_deviation": 0.3, "sites": 6}, "cells_found_to_trap_one_electron_stably_with_nothing_added_in_hse06": "6 of 6", "level_of_that_electron_above_valence_edge_in_hse06_ev": {"mean": 3.75, "standard_deviation": 0.5, "sites": 6}}, "run_times": ["a batch of r²SCAN relaxations in our DFT code, 122 runs (110 atoms): 11 to 726 s each on 16 vCPUs (AMD EPYC).", "a batch of r²SCAN single points in our DFT code, 6 runs (110 atoms): 8 to 13 s each on 16 vCPUs (AMD EPYC).", "a batch of HSE06 relaxations in our DFT code, 38 runs (110 atoms): 52 to 3,455 s each on 16 vCPUs (AMD EPYC).", "a batch of HSE06 single points in our DFT code, 12 runs (110 atoms): 23 to 781 s each on 16 vCPUs (AMD EPYC).", "a further r²SCAN relaxation in our DFT code, 64 runs (110 atoms): 58 to 568 s each on 4 vCPUs (Intel Xeon).", "a further r²SCAN relaxation in our DFT code, 10 runs (110 atoms): 26 to 148 s each on 8 vCPUs (Intel Xeon).", "a further HSE06 relaxation in our DFT code, 6 runs (110 atoms): 61 to 299 s each on 16 vCPUs (Intel Xeon).", "a further r²SCAN relaxation in our DFT code, 2 runs (110 atoms): 32 to 95 s each on 16 vCPUs (Intel Xeon).", "a further r²SCAN relaxation in our DFT code, 4 runs (110 atoms): 147 to 424 s each on 5 vCPUs (Intel Xeon).", "a further r²SCAN relaxation in our DFT code, 2 runs (110 atoms): 174 to 199 s each on 6 vCPUs (Intel Xeon).", "a further HSE06 relaxation in our DFT code, 21 runs (110 atoms): 118 to 951 s each on 8 vCPUs (Intel Xeon).", "a further HSE06 single point in our DFT code, 4 runs (110 atoms): 143 to 383 s each on 8 vCPUs (Intel Xeon)."]}